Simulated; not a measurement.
{"formula": "CaAl2O4", "space_group": "P6_3", "property": "surface energy and band edges", "of": {"face": "(1 0 -1 1)", "terminations": ["AlO, with CaAl2O3 at 0.70 Å beneath it as cut", "O, with Al at 0.19 Å and O at 0.28 Å beneath it as cut"]}, "method": {"name": "r²SCAN on a slab", "program": "dft"}, "notes": ["The slab's two sides differ, so its energy and stress are their means, and any pair of numbers is in the order of the terminations.", "The slab is bare and stoichiometric. A learned potential (PET-OMat) chose its cut.", "The remaining notes are on the crystal's structure and ground state.", "A real form can lie above another if it is made at high pressure or temperature. DFT can also misrank two forms, as r²SCAN puts rutile above anatase, and hcp Co above bcc.", "The gap in r²SCAN is typically 20 to 30% too narrow, by our tests."], "caution": "Some of these results are doubtful; see the notes after them.", "values": {"mean_surface_energy_J_per_m2": null, "ionisation_energy_eV": null, "electron_affinity_eV": null}, "structure": {"cell": {"a": 8.745, "c": 8.094}, "sites": [["Ca", "2a", 0, 0, 0], ["Ca", "2b", "1/3", "2/3", 0.0031], ["Ca", "2b", "1/3", "2/3", 0.5708], ["Al", "6c", 0.0207, 0.3392, 0.705], ["Al", "6c", 0.0278, 0.3419, 0.3118], ["O", "6c", 0.0984, 0.553, 0.787], ["O", "6c", 0.111, 0.2244, 0.8033], ["O", "6c", 0.1216, 0.3837, 0.5092], ["O", "6c", 0.2081, 0.7909, 0.1768]], "relaxed_in": "r²SCAN", "starting_structure": "a calculated one from the Materials Project", "slab": {"atoms": 126, "thickness_A": 16.6, "surface_cell": {"a": 8.74, "b": 11.92, "gamma": 68.5}}}, "ground_state": {"method": "r²SCAN", "program": "dft", "energy_above_hull_meV_per_atom": 20, "magnetic_order": "none"}, "notes_on_the_results": {"notes": ["As cut, the slab has an electric field inside, from a polar cut or from charge that passes between its sides, and it wasn't relaxed. Another termination of this face needn't have one. Such a field tilts a slab's levels, and makes its energy depend on its thickness. So its figures are unreliable, and none is given as a value.", "The cut breaks 7.2 Al–O (1.75 to 1.77 Å) and 3.1 Ca–O (2.28 to 2.35 Å) bonds per nm², besides 4.1 Ca–O (2.97 to 2.99 Å) contacts, for the two new faces together.", "The remaining notes are on the crystal's structure and ground state.", "The crystal lies 20 meV per atom above another structure of this formula, one from the Materials Project in space group P2_1/m."], "on_the_method": {"known_error": "None applies, since it gives no value."}}, "run_times": {"this_property": ["The learned potential PET-OMat, first guess at the structure, which DFT may not use (42 atoms): 9 s on 4 vCPUs (Intel Xeon).", "The learned potential PET-OMat, screening and relaxations of candidate slabs, 5 runs: from 2.5 min (at most 128 atoms, 1 face) to 14 min (at most 200 atoms, 5 faces) on 16 vCPUs, summing to 39 min.", "r²SCAN single point, 21 runs: from 28 s (126 atoms, 2 k-points, cell with vacuum) to 11 min (126 atoms, 35 k-points, cell with vacuum) on 16 vCPUs (AMD EPYC), summing to 58 min.", "r²SCAN single point, 4 runs (42 atoms): from 26 s (3×3×3 k-mesh) to 63 s (30 k-points) on 4 vCPUs (AMD EPYC), summing to 2.9 min.", "r²SCAN relaxation in a fixed cell, 6 runs (4 k-points, cell with vacuum): from 29 s (84 atoms, 5 steps) to 4.4 min (210 atoms, 9 steps) on 16 vCPUs (AMD EPYC), summing to 10 min.", "r²SCAN single point with band energies, 3 runs (cell with vacuum): from 2.5 min (126 atoms, 9 k-points, bands at 16 k-points) to 9.7 min (210 atoms, 6 k-points, bands at 17 k-points) on 16 vCPUs (AMD EPYC), summing to 18 min.", "r²SCAN single point with band energies (42 atoms, 3×3×3 k-mesh, bands at 1 k-point): 32 s on 4 vCPUs (AMD EPYC).", "HSE06 single point (42 atoms, 3×3×3 k-mesh): 38 s on 16 vCPUs (AMD EPYC).", "HSE06 single point (126 atoms, 2 k-points, cell with vacuum): 2.0 h on 16 vCPUs (AMD EPYC).", "Together these used 66 vCPU-hours.", "These runs were for 7 cuts of its faces together."]}}